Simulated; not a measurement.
{"material": "ZrRu on AlN(000-1)", "family": "contacts to nitride semiconductors", "design": {"semiconductor": "AlN", "face": "(000-1)", "contact": "ZrRu"}, "name": "ZrRu on AlN(000-1)", "semiconductor": "AlN", "semiconductor_face": "(000-1)", "contact": "ZrRu", "contact_structure": "relaxed from COD 1539013", "contact_space_group": "Pm-3m", "spin": "none, so any magnetic order is left out", "terminating_element": null, "segregated_element": null, "method": "Periodic cells of alternating semiconductor and contact, each with two interfaces and its own orientation of the contact, which takes the strain. The learned potential PET-MAD chose each cell's endings and arrangement. Our DFT code then relaxed all but the semiconductor's middle in r²SCAN (PAW, 480 eV). A barrier joins r²SCAN's Fermi level to the bulk's HSE06 band edges through the electrostatic potential in that middle, with spin–orbit coupling in the valence edge. It is the named face's, and the interface energy is the mean of that face's and the opposite one's. The interface energy is against the bulk semiconductor and the strained contact, whose strain energy is the learned potential's, at the chemical potentials given, which are in the middle of any range that is left free, and against the pure element for any added atoms. That with no reservoir has each cell at the potentials that favour it least, of those that the two crystals allow. A relaxation has settled once its forces are under 0.12 eV/Å and the next step promises under 0.03 eV, or once they are under 0.35 eV/Å and two steps have gained under 0.03 eV.", "check_against_measurements": {"summary": "This method failed its comparison with measurements on such contacts. Against published electron barriers of 13 contacts on GaN and AlN, it was 1.16 eV off (root mean square), though studies of n-type and p-type layers differ by more than that among themselves. Within one study, the difference between two contacts was 1.00 eV off, which is worse than the 0.42 eV of predicting none. AlGaN₂, BN, most compounds and interface energies are unchecked. That comparison came before the search was made to favour stoichiometric faces, and a rerun of most of its cases was still worse than predicting none. The calculated gaps of GaN and AlN are 3.15 and 5.61 eV, against a measured 3.43 (Liu et al., MRS Proceedings) and 6.02 (Physical Review B 82, 075208, 2010). So these values are this method's, and aren't known to be a real contact's.", "properties": {}}, "notes": ["on this polar face the barrier is rough, as the potential's slope in the semiconductor's middle is followed in a straight line to the face", "every interface is clean and at 0 K; the search lets the outer 3 to 4 Å of each crystal mix, which for a reactive metal can take up most or all of the contact, as that may be only 11 Å thick", "the search is short and can miss the lowest arrangement, and the barriers have no image lowering or band bending", "the k-mesh is shifted to leave out the zone's centre, so states at a band's very edge aren't sampled; a negative barrier means that the Fermi level lies in the band, and its size is rough", "VASP supplied the band edges' small steps from the k-mesh to the true extrema, and the spin–orbit shift", "in choosing the cells, any more or less N than a stoichiometric face has was priced at whichever end of the semiconductor's range of chemical potentials favours it least", "the search could add or remove outer atoms, so the element that meets the contact needn't be the one that usually ends this face"], "electron_barrier_eV": 2.25, "hole_barrier_eV": 3.36, "hse06_band_gap_eV": 5.61, "interface_energy_J_per_m2": 2.46, "interface_energy_with_no_reservoir_J_per_m2": 2.67, "values_are": "means over the cells", "cells_without_a_result": 0, "barrier_standard_error_eV": 0.16, "barrier_standard_error_is": "from the 0.27 eV by which such a contact's cells usually scatter", "chemical_potentials_against_the_elements_eV": {"Al": -1.63, "N": -1.63, "Zr": -0.73, "Ru": -0.73}, "cells": [{"contact_face": "(111)", "contact_strains_percent": [1.1, 1.1], "area_angstrom2": 75.2, "formula": "Al81N81Ru24Zr28", "electron_barrier_eV": 2.28, "hole_barrier_eV": 3.32, "interface_energy_J_per_m2": 2.55, "rough_electron_barrier_at_the_opposite_face_eV": 2.24, "k_mesh": [4, 4, 1], "largest_force_eV_per_angstrom": 0.038, "relaxation_settled": true, "thickest_mixed_layer_angstrom": 1.5, "contact_atoms": 52, "contact_atoms_over_3.6_angstrom_from_the_semiconductors": 34, "structure_from_the_learned_potential": {"lattice_angstrom": [[9.318, 0.0, 0.0], [4.659, 8.069, 0.0], [-0.404, 3.722, 35.57]], "species": ["Ru", "Ru", "Ru", "Ru", "Zr", "Zr", "Zr", "Zr", "Ru", "Ru", "Ru", "Ru", "Al", "Zr", "Zr", "Al", "Al", "Al", "Al", "Al", "Al", "Al", "Al", "N", "N", "N", "N", "N", "N", "N", "N", "N", "Al", "Al", "Al", "Al", "Al", "Al", "Al", "Al", "Al", "N", "N", "N", "N", "N", "N", "N", "N", "N", "Al", "Al", "Al", "Al", "Al", "Al", "Al", "Al", "Al", "N", "N", "N", "N", "N", "N", "N", "N", "N", "Al", "Al", "Al", "Al", "Al", "Al", "Al", "Al", "Al", "N", "N", "N", "N", "N", "N", "N", "N", "N", "Al", "Al", "Al", "Al", "Al", "Al", "Al", "Al", "Al", "N", "N", "N", "N", "N", "N", "N", "N", "N", "Al", "Al", "Al", "Al", "Al", "Al", "Al", "Al", "Al", "N", "N", "N", "N", "N", "N", "N", "N", "N", "Al", "Al", "Al", "Al", "Al", "Al", "Al", "Al", "Al", "N", "N", "N", "N", "N", "N", "N", "N", "N", "Al", "Al", "Al", "Al", "Al", "Al", "Al", "Al", "Al", "N", "N", "N", "N", "N", "N", "N", "N", "N", "Al", "Al", "Al", "Al", "Al", "Al", "Al", "Al", "Al", "N", "N", "N", "N", "N", "N", "N", "N", "N", "Zr", "Zr", "Zr", "Zr", "Zr", "Zr", "Ru", "Ru", "Ru", "Ru", "Zr", "Zr", "Zr", "Zr", "Ru", "Ru", "Ru", "Ru", "Zr", "Zr", "Zr", "Zr", "Ru", "Ru", "Ru", "Ru", "Zr", "Zr", "Zr", "Zr", "Ru", "Ru", "Ru", "Ru", "Zr", "Zr", "Zr", "Zr"], "cartesian_positions_angstrom": [[5.013, 0.798, -14.686], [0.395, 0.78, -14.513], [7.386, 4.774, -14.508], [2.713, 4.764, -14.432], [7.416, 7.361, -13.471], [11.948, 7.426, -13.554], [9.684, 3.581, -13.264], [5.083, 3.551, -13.378], [7.318, 1.924, -12.781], [2.721, 2.029, -12.65], [5.016, 6.204, -12.753], [9.772, 6.327, -12.749], [4.947, 0.83, -12.316], [0.316, 0.637, -11.946], [3.113, 5.363, -10.822], [9.313, 5.432, -10.387], [3.096, 0.038, -10.359], [6.151, 5.442, -10.435], [7.753, 2.7, -10.382], [4.643, 2.669, -10.318], [10.948, 8.064, -10.273], [10.912, 2.695, -10.311], [13.952, 7.998, -9.274], [1.519, 0.88, -9.619], [6.2, 3.616, -9.746], [7.73, 6.299, -9.744], [9.325, 3.608, -9.739], [4.692, 0.878, -9.684], [10.891, 6.296, -9.655], [7.781, 0.917, -9.581], [3.123, 3.566, -9.648], [4.64, 6.207, -9.527], [6.216, 3.601, -7.818], [7.762, 6.272, -7.817], [1.648, 0.956, -7.665], [9.315, 3.609, -7.81], [4.669, 0.892, -7.764], [10.877, 6.264, -7.761], [3.107, 3.597, -7.752], [7.665, 0.972, -7.642], [4.648, 6.11, -7.628], [10.864, 2.722, -7.172], [3.131, -0.013, -7.176], [4.656, 8.055, -7.301], [7.764, 2.739, -7.172], [9.311, 5.387, -7.206], [4.67, 2.692, -7.197], [6.25, 5.356, -7.151], [10.852, 8.056, -7.151], [12.386, 5.35, -7.11], [0.002, -0.005, -5.27], [10.867, 2.709, -5.256], [12.404, 5.366, -5.225], [7.781, 8.058, -5.258], [4.665, 2.691, -5.273], [6.237, 5.367, -5.25], [10.857, 8.06, -5.245], [7.766, 2.718, -5.259], [9.315, 5.382, -5.285], [7.771, 0.898, -4.725], [9.318, 3.595, -4.686], [10.86, 6.274, -4.678], [1.549, 0.893, -4.726], [3.109, 3.575, -4.68], [4.662, 6.277, -4.716], [4.658, 0.9, -4.686], [6.209, 3.583, -4.678], [7.772, 6.275, -4.683], [7.765, 0.897, -2.781], [9.318, 3.586, -2.781], [10.871, 6.276, -2.781], [1.553, 0.897, -2.781], [3.106, 3.586, -2.781], [4.659, 6.276, -2.781], [4.659, 0.897, -2.781], [6.212, 3.586, -2.781], [7.765, 6.276, -2.781], [0.0, 0.0, -2.193], [10.871, 2.69, -2.193], [12.424, 5.38, -2.193], [7.765, 8.069, -2.193], [4.659, 2.69, -2.193], [6.212, 5.38, -2.193], [10.871, 8.069, -2.193], [7.765, 2.69, -2.193], [9.318, 5.38, -2.193], [0.0, 0.0, -0.294], [10.871, 2.69, -0.294], [12.424, 5.38, -0.294], [7.765, 8.069, -0.294], [4.659, 2.69, -0.294], [6.212, 5.38, -0.294], [10.871, 8.069, -0.294], [7.765, 2.69, -0.294], [9.318, 5.38, -0.294], [7.765, 0.897, 0.294], [9.318, 3.586, 0.294], [10.871, 6.276, 0.294], [1.553, 0.897, 0.294], [3.106, 3.586, 0.294], [4.659, 6.276, 0.294], [4.659, 0.897, 0.294], [6.212, 3.586, 0.294], [7.765, 6.276, 0.294], [7.765, 0.897, 2.193], [9.318, 3.586, 2.193], [10.871, 6.276, 2.193], [1.553, 0.897, 2.193], [3.106, 3.586, 2.193], [4.659, 6.276, 2.193], [4.659, 0.897, 2.193], [6.212, 3.586, 2.193], [7.765, 6.276, 2.193], [0.0, 0.0, 2.781], [10.871, 2.69, 2.781], [12.424, 5.38, 2.781], [7.765, 8.069, 2.781], [4.659, 2.69, 2.781], [6.212, 5.38, 2.781], [10.871, 8.069, 2.781], [7.765, 2.69, 2.781], [9.318, 5.38, 2.781], [0.003, 0.005, 4.67], [10.868, 2.685, 4.669], [12.428, 5.378, 4.666], [7.766, 8.069, 4.673], [4.661, 2.69, 4.67], [6.213, 5.378, 4.67], [10.874, 8.076, 4.67], [7.765, 2.69, 4.672], [9.314, 5.375, 4.67], [7.771, 0.902, 5.296], [9.316, 3.578, 5.296], [10.87, 6.276, 5.248], [1.554, 0.895, 5.298], [3.101, 3.579, 5.276], [4.663, 6.284, 5.276], [4.658, 0.901, 5.284], [6.214, 3.585, 5.299], [7.761, 6.275, 5.284], [10.875, 6.274, 7.109], [4.663, 6.291, 7.151], [3.095, 3.576, 7.15], [7.755, 6.276, 7.166], [4.654, 0.906, 7.165], [9.315, 3.573, 7.181], [7.776, 0.906, 7.181], [1.562, 0.891, 7.183], [6.208, 3.589, 7.186], [3.11, 5.377, 7.706], [10.874, 8.059, 7.734], [9.328, 5.382, 7.736], [4.648, 2.704, 7.799], [6.194, 5.382, 7.801], [7.777, 8.062, 7.796], [1.548, 2.678, 7.826], [0.007, 0.009, 7.828], [7.76, 2.693, 7.852], [3.122, 5.371, 9.552], [10.847, 8.02, 9.576], [9.351, 5.427, 9.579], [6.151, 5.417, 9.679], [4.596, 2.725, 9.676], [7.824, 8.036, 9.685], [1.567, 2.616, 9.713], [0.07, 0.023, 9.716], [7.782, 2.682, 9.747], [10.933, 6.241, 10.262], [7.767, 6.211, 10.266], [4.717, 0.928, 10.262], [4.58, 6.28, 10.325], [3.062, 3.652, 10.323], [7.702, 0.858, 10.362], [9.321, 3.659, 10.363], [1.636, 0.848, 10.378], [6.183, 3.602, 10.433], [12.471, 7.194, 11.953], [10.878, 4.414, 11.951], [7.878, 4.819, 12.018], [5.983, 1.54, 12.01], [4.673, 4.476, 12.458], [2.324, 0.442, 12.618], [9.257, 7.182, 13.689], [4.793, 7.095, 13.793], [2.456, 3.043, 13.794], [6.79, 3.244, 13.819], [9.197, 1.856, 14.338], [11.634, 5.821, 14.578], [6.953, 5.862, 14.67], [4.603, 1.787, 14.662], [6.998, 0.46, 15.426], [9.301, 4.449, 15.44], [2.281, 0.464, 15.494], [4.604, 4.502, 15.528], [4.611, 7.25, 16.419], [2.236, 3.123, 16.423], [9.331, 7.158, 16.353], [7.005, 3.116, 16.451], [6.979, 5.84, 17.376], [4.636, 1.778, 17.369], [11.608, 5.841, 17.36], [9.288, 1.798, 17.314], [6.959, 0.432, 18.314], [9.309, 4.504, 18.3], [2.322, 0.439, 18.296], [4.614, 4.504, 18.267], [4.633, 7.207, 19.24], [2.287, 3.124, 19.221], [9.306, 7.179, 19.274], [6.972, 3.128, 19.211], [4.629, 1.76, 20.174], [6.982, 5.869, 20.199], [9.302, 1.776, 20.179], [11.612, 5.866, 20.264]]}, "structure_relaxed_in_r2scan": {"lattice_angstrom": [[9.318, 0.0, 0.0], [4.659, 8.069, 0.0], [-0.467, 3.629, 35.548]], "species": ["Ru", "Ru", "Ru", "Ru", "Zr", "Zr", "Zr", "Zr", "Ru", "Ru", "Ru", "Ru", "Al", "Zr", "Zr", "Al", "Al", "Al", "Al", "Al", "Al", "Al", "Al", "N", "N", "N", "N", "N", "N", "N", "N", "N", "Al", "Al", "Al", "Al", "Al", "Al", "Al", "Al", "Al", "N", "N", "N", "N", "N", "N", "N", "N", "N", "Al", "Al", "Al", "Al", "Al", "Al", "Al", "Al", "Al", "N", "N", "N", "N", "N", "N", "N", "N", "N", "Al", "Al", "Al", "Al", "Al", "Al", "Al", "Al", "Al", "N", "N", "N", "N", "N", "N", "N", "N", "N", "Al", "Al", "Al", "Al", "Al", "Al", "Al", "Al", "Al", "N", "N", "N", "N", "N", "N", "N", "N", "N", "Al", "Al", "Al", "Al", "Al", "Al", "Al", "Al", "Al", "N", "N", "N", "N", "N", "N", "N", "N", "N", "Al", "Al", "Al", "Al", "Al", "Al", "Al", "Al", "Al", "N", "N", "N", "N", "N", "N", "N", "N", "N", "Al", "Al", "Al", "Al", "Al", "Al", "Al", "Al", "Al", "N", "N", "N", "N", "N", "N", "N", "N", "N", "Al", "Al", "Al", "Al", "Al", "Al", "Al", "Al", "Al", "N", "N", "N", "N", "N", "N", "N", "N", "N", "Zr", "Zr", "Zr", "Zr", "Zr", "Zr", "Ru", "Ru", "Ru", "Ru", "Zr", "Zr", "Zr", "Zr", "Ru", "Ru", "Ru", "Ru", "Zr", "Zr", "Zr", "Zr", "Ru", "Ru", "Ru", "Ru", "Zr", "Zr", "Zr", "Zr", "Ru", "Ru", "Ru", "Ru", "Zr", "Zr", "Zr", "Zr"], "cartesian_positions_angstrom": [[5.078, 0.877, -14.701], [0.443, 0.864, -14.581], [7.439, 4.86, -14.564], [2.775, 4.868, -14.472], [7.46, 7.436, -13.481], [12.008, 7.526, -13.54], [9.742, 3.705, -13.31], [5.139, 3.639, -13.357], [7.362, 2.038, -12.82], [2.749, 2.136, -12.676], [5.078, 6.335, -12.734], [9.815, 6.403, -12.769], [4.988, 0.908, -12.322], [0.394, 0.8, -12.021], [3.089, 5.356, -10.855], [9.322, 5.447, -10.411], [3.098, 0.012, -10.429], [6.141, 5.432, -10.428], [7.754, 2.702, -10.376], [4.658, 2.702, -10.34], [10.929, 8.044, -10.287], [10.915, 2.733, -10.312], [13.931, 7.954, -9.407], [1.496, 0.881, -9.675], [6.219, 3.618, -9.714], [7.729, 6.292, -9.736], [9.321, 3.62, -9.717], [4.674, 0.892, -9.703], [10.898, 6.289, -9.633], [7.767, 0.912, -9.585], [3.124, 3.581, -9.64], [4.625, 6.158, -9.503], [6.218, 3.602, -7.82], [7.76, 6.273, -7.836], [1.628, 0.945, -7.741], [9.313, 3.612, -7.82], [4.663, 0.897, -7.801], [10.881, 6.264, -7.768], [3.109, 3.602, -7.769], [7.678, 0.961, -7.688], [4.645, 6.116, -7.649], [10.865, 2.708, -7.177], [3.12, -0.003, -7.185], [4.657, 8.051, -7.298], [7.766, 2.727, -7.16], [9.31, 5.391, -7.187], [4.668, 2.693, -7.186], [6.248, 5.36, -7.134], [10.85, 8.065, -7.148], [12.386, 5.349, -7.088], [0.001, -0.005, -5.299], [10.866, 2.7, -5.275], [12.404, 5.366, -5.226], [7.774, 8.062, -5.281], [4.663, 2.689, -5.282], [6.233, 5.368, -5.255], [10.856, 8.064, -5.26], [7.766, 2.71, -5.268], [9.313, 5.383, -5.29], [7.772, 0.895, -4.707], [9.32, 3.593, -4.678], [10.86, 6.277, -4.666], [1.546, 0.891, -4.709], [3.106, 3.571, -4.668], [4.662, 6.28, -4.697], [4.655, 0.9, -4.677], [6.21, 3.581, -4.667], [7.77, 6.28, -4.673], [7.765, 0.897, -2.781], [9.318, 3.586, -2.781], [10.871, 6.276, -2.781], [1.553, 0.897, -2.781], [3.106, 3.586, -2.781], [4.659, 6.276, -2.781], [4.659, 0.897, -2.781], [6.212, 3.586, -2.781], [7.765, 6.276, -2.781], [0.0, 0.0, -2.193], [10.871, 2.69, -2.193], [12.424, 5.38, -2.193], [7.765, 8.069, -2.193], [4.659, 2.69, -2.193], [6.212, 5.38, -2.193], [10.871, 8.069, -2.193], [7.765, 2.69, -2.193], [9.318, 5.38, -2.193], [0.0, 0.0, -0.294], [10.871, 2.69, -0.294], [12.424, 5.38, -0.294], [7.765, 8.069, -0.294], [4.659, 2.69, -0.294], [6.212, 5.38, -0.294], [10.871, 8.069, -0.294], [7.765, 2.69, -0.294], [9.318, 5.38, -0.294], [7.765, 0.897, 0.294], [9.318, 3.586, 0.294], [10.871, 6.276, 0.294], [1.553, 0.897, 0.294], [3.106, 3.586, 0.294], [4.659, 6.276, 0.294], [4.659, 0.897, 0.294], [6.212, 3.586, 0.294], [7.765, 6.276, 0.294], [7.765, 0.897, 2.193], [9.318, 3.586, 2.193], [10.871, 6.276, 2.193], [1.553, 0.897, 2.193], [3.106, 3.586, 2.193], [4.659, 6.276, 2.193], [4.659, 0.897, 2.193], [6.212, 3.586, 2.193], [7.765, 6.276, 2.193], [0.0, 0.0, 2.781], [10.871, 2.69, 2.781], [12.424, 5.38, 2.781], [7.765, 8.069, 2.781], [4.659, 2.69, 2.781], [6.212, 5.38, 2.781], [10.871, 8.069, 2.781], [7.765, 2.69, 2.781], [9.318, 5.38, 2.781], [0.003, 0.006, 4.681], [10.867, 2.685, 4.681], [12.427, 5.378, 4.679], [7.764, 8.07, 4.684], [4.659, 2.691, 4.681], [6.212, 5.38, 4.681], [10.873, 8.076, 4.682], [7.765, 2.69, 4.683], [9.313, 5.374, 4.682], [7.772, 0.902, 5.283], [9.317, 3.578, 5.282], [10.87, 6.277, 5.235], [1.554, 0.896, 5.286], [3.101, 3.579, 5.263], [4.663, 6.285, 5.263], [4.658, 0.901, 5.267], [6.214, 3.586, 5.281], [7.76, 6.276, 5.267], [10.876, 6.274, 7.115], [4.662, 6.292, 7.161], [3.094, 3.576, 7.161], [7.755, 6.275, 7.169], [4.655, 0.906, 7.168], [9.316, 3.571, 7.191], [7.778, 0.907, 7.192], [1.56, 0.893, 7.196], [6.21, 3.588, 7.189], [3.108, 5.379, 7.68], [10.873, 8.062, 7.701], [9.327, 5.383, 7.7], [4.65, 2.703, 7.765], [6.196, 5.381, 7.767], [7.777, 8.063, 7.761], [1.55, 2.681, 7.804], [0.006, 0.007, 7.805], [7.758, 2.695, 7.82], [3.116, 5.374, 9.55], [10.85, 8.021, 9.567], [9.349, 5.423, 9.566], [6.16, 5.417, 9.67], [4.598, 2.719, 9.666], [7.82, 8.038, 9.672], [1.565, 2.633, 9.733], [0.058, 0.02, 9.733], [7.777, 2.687, 9.746], [10.923, 6.247, 10.192], [7.771, 6.222, 10.214], [4.71, 0.92, 10.214], [4.585, 6.264, 10.283], [3.08, 3.657, 10.279], [7.702, 0.862, 10.308], [9.319, 3.662, 10.306], [1.636, 0.85, 10.34], [6.178, 3.606, 10.378], [12.436, 7.206, 11.969], [10.849, 4.467, 11.972], [7.902, 4.842, 12.01], [5.979, 1.522, 11.987], [4.652, 4.493, 12.322], [2.327, 0.442, 12.567], [9.25, 7.189, 13.674], [4.843, 7.126, 13.773], [2.464, 3.0, 13.771], [6.801, 3.237, 13.823], [9.216, 1.848, 14.294], [11.652, 5.814, 14.537], [6.956, 5.871, 14.628], [4.602, 1.777, 14.625], [7.008, 0.455, 15.417], [9.31, 4.446, 15.427], [2.294, 0.462, 15.504], [4.622, 4.491, 15.507], [4.626, 7.232, 16.402], [2.256, 3.117, 16.396], [9.334, 7.163, 16.345], [6.996, 3.116, 16.426], [6.974, 5.828, 17.347], [4.64, 1.784, 17.352], [11.624, 5.827, 17.334], [9.284, 1.798, 17.303], [6.968, 0.426, 18.28], [9.303, 4.494, 18.247], [2.31, 0.438, 18.269], [4.608, 4.5, 18.212], [4.625, 7.181, 19.203], [2.29, 3.13, 19.184], [9.302, 7.167, 19.214], [6.963, 3.135, 19.161], [4.631, 1.772, 20.11], [6.969, 5.851, 20.128], [9.287, 1.777, 20.13], [11.604, 5.853, 20.194]]}}, {"contact_face": "(111)", "contact_strains_percent": [2.9, 2.9], "area_angstrom2": 58.5, "formula": "Al63N63Ru19Zr20", "electron_barrier_eV": 2.2, "hole_barrier_eV": 3.41, "interface_energy_J_per_m2": 2.54, "rough_electron_barrier_at_the_opposite_face_eV": 2.94, "k_mesh": [4, 4, 1], "largest_force_eV_per_angstrom": 0.064, "relaxation_settled": true, "thickest_mixed_layer_angstrom": 1.3, "contact_atoms": 39, "contact_atoms_over_3.6_angstrom_from_the_semiconductors": 25, "structure_from_the_learned_potential": {"lattice_angstrom": [[6.212, 5.38, 0.0], [-7.765, 2.69, 0.0], [-2.11, -2.597, 35.15]], "species": ["Ru", "Ru", "Ru", "Zr", "Zr", "Zr", "Ru", "Ru", "Ru", "Al", "Zr", "Al", "Al", "Al", "Al", "Al", "Al", "N", "N", "N", "N", "N", "N", "N", "Al", "Al", "Al", "Al", "Al", "Al", "Al", "N", "N", "N", "N", "N", "N", "N", "Al", "Al", "Al", "Al", "Al", "Al", "Al", "N", "N", "N", "N", "N", "N", "N", "Al", "Al", "Al", "Al", "Al", "Al", "Al", "N", "N", "N", "N", "N", "N", "N", "Al", "Al", "Al", "Al", "Al", "Al", "Al", "N", "N", "N", "N", "N", "N", "N", "Al", "Al", "Al", "Al", "Al", "Al", "Al", "N", "N", "N", "N", "N", "N", "N", "Al", "Al", "Al", "Al", "Al", "Al", "Al", "N", "N", "N", "N", "N", "N", "N", "Al", "Al", "Al", "Al", "Al", "Al", "Al", "N", "N", "N", "N", "N", "N", "N", "Al", "Al", "Al", "Al", "Al", "Al", "Al", "N", "N", "N", "N", "N", "N", "N", "Zr", "Ru", "Zr", "Zr", "Zr", "Ru", "Ru", "Ru", "Zr", "Zr", "Zr", "Ru", "Ru", "Ru", "Zr", "Zr", "Zr", "Ru", "Ru", "Ru", "Zr", "Zr", "Zr", "Ru", "Ru", "Ru", "Zr", "Zr", "Zr"], "cartesian_positions_angstrom": [[1.551, 6.274, -14.433], [0.0, 1.792, -14.311], [-3.109, 5.378, -14.166], [-1.052, 7.147, -13.275], [-2.596, 2.717, -13.274], [2.101, 3.582, -13.277], [4.107, 5.454, -12.578], [-0.439, 4.472, -12.574], [-5.223, 3.52, -12.572], [1.553, 6.272, -12.059], [-3.101, 5.375, -10.925], [6.164, 5.399, -10.301], [-1.51, 2.723, -10.294], [1.563, 2.64, -10.294], [-4.668, 2.776, -10.202], [3.189, 5.343, -10.203], [-0.07, 5.325, -10.205], [1.554, 6.276, -9.761], [-1.578, 6.3, -9.67], [3.1, 3.551, -9.67], [-3.071, 3.596, -9.668], [0.038, 3.545, -9.627], [-1.536, 0.947, -9.63], [-6.265, 3.575, -9.631], [1.553, 6.276, -7.767], [3.116, 3.558, -7.76], [-1.582, 6.282, -7.76], [-3.086, 3.609, -7.758], [0.013, 3.571, -7.719], [-1.545, 0.915, -7.72], [-6.232, 3.584, -7.721], [3.102, 5.373, -7.21], [-0.003, 5.387, -7.209], [-4.651, 2.688, -7.21], [-3.105, 5.379, -7.16], [1.563, 2.683, -7.157], [-1.552, 2.7, -7.157], [6.202, 5.374, -7.157], [-4.654, 2.689, -5.276], [-3.105, 5.38, -5.259], [-1.554, 2.693, -5.253], [-0.0, 5.383, -5.275], [-0.002, -0.004, -5.253], [1.559, 2.689, -5.253], [3.104, 5.376, -5.276], [-6.209, 3.582, -4.689], [3.108, 3.59, -4.684], [-3.11, 3.586, -4.684], [-1.55, 6.272, -4.684], [-1.558, 0.895, -4.689], [0.002, 3.59, -4.689], [1.553, 6.276, -4.699], [-6.212, 3.586, -2.781], [3.106, 3.586, -2.781], [-3.106, 3.586, -2.781], [-1.553, 6.276, -2.781], [-1.553, 0.897, -2.781], [0.0, 3.586, -2.781], [1.553, 6.276, -2.781], [-4.659, 2.69, -2.193], [-3.106, 5.38, -2.193], [-1.553, 2.69, -2.193], [0.0, 5.38, -2.193], [0.0, 0.0, -2.193], [1.553, 2.69, -2.193], [3.106, 5.38, -2.193], [-4.659, 2.69, -0.294], [-3.106, 5.38, -0.294], [-1.553, 2.69, -0.294], [0.0, 5.38, -0.294], [0.0, 0.0, -0.294], [1.553, 2.69, -0.294], [3.106, 5.38, -0.294], [-6.212, 3.586, 0.294], [3.106, 3.586, 0.294], [-3.106, 3.586, 0.294], [-1.553, 6.276, 0.294], [-1.553, 0.897, 0.294], [0.0, 3.586, 0.294], [1.553, 6.276, 0.294], [-6.212, 3.586, 2.193], [3.106, 3.586, 2.193], [-3.106, 3.586, 2.193], [-1.553, 6.276, 2.193], [-1.553, 0.897, 2.193], [0.0, 3.586, 2.193], [1.553, 6.276, 2.193], [-4.659, 2.69, 2.781], [-3.106, 5.38, 2.781], [-1.553, 2.69, 2.781], [0.0, 5.38, 2.781], [0.0, 0.0, 2.781], [1.553, 2.69, 2.781], [3.106, 5.38, 2.781], [-4.657, 2.691, 4.679], [-3.101, 5.383, 4.67], [-1.551, 2.686, 4.67], [-0.002, 5.376, 4.67], [-0.003, 0.005, 4.669], [1.553, 2.693, 4.669], [3.108, 5.374, 4.671], [-6.22, 3.593, 5.274], [3.108, 3.58, 5.292], [-3.094, 3.593, 5.276], [-1.55, 6.284, 5.284], [-1.558, 0.894, 5.295], [-0.003, 3.58, 5.29], [1.553, 6.266, 5.269], [1.55, 6.254, 7.144], [-6.225, 3.603, 7.151], [-3.083, 3.599, 7.155], [-1.542, 6.299, 7.165], [-0.013, 3.572, 7.174], [3.112, 3.58, 7.178], [-1.565, 0.889, 7.186], [-4.656, 2.691, 7.668], [-0.009, 5.366, 7.775], [-3.078, 5.396, 7.796], [3.092, 5.361, 7.8], [0.001, 0.02, 7.81], [1.551, 2.699, 7.81], [-1.562, 2.674, 7.82], [-4.642, 2.684, 9.49], [-0.018, 5.33, 9.646], [-2.982, 5.451, 9.674], [3.053, 5.339, 9.688], [1.517, 2.718, 9.691], [0.005, 0.064, 9.708], [-1.584, 2.643, 9.72], [1.507, 6.314, 10.206], [-3.162, 3.631, 10.222], [-6.126, 3.58, 10.28], [-0.047, 3.564, 10.346], [-1.619, 0.818, 10.368], [-1.452, 6.361, 10.371], [3.164, 3.533, 10.384], [-4.606, 4.413, 11.831], [-3.312, 2.048, 11.859], [0.239, 7.056, 11.97], [4.402, 4.858, 12.405], [-0.473, 3.597, 12.581], [1.426, 5.361, 13.631], [0.016, 0.944, 13.658], [-3.032, 4.69, 13.724], [-2.74, 1.909, 14.372], [2.066, 2.828, 14.519], [-1.098, 6.324, 14.59], [4.11, 4.599, 15.359], [-0.549, 3.641, 15.394], [-5.224, 2.783, 15.403], [-3.161, 4.544, 16.335], [-0.062, 0.996, 16.265], [1.545, 5.496, 16.298], [-2.626, 1.876, 17.223], [-1.086, 6.355, 17.238], [2.044, 2.795, 17.215], [4.107, 4.584, 18.183], [-0.546, 3.671, 18.116], [-5.226, 2.781, 18.163], [-3.161, 4.555, 19.083], [-0.016, 0.985, 19.074], [1.506, 5.489, 19.078], [-2.622, 1.875, 20.024], [-1.084, 6.367, 20.031], [2.042, 2.793, 20.03]]}, "structure_relaxed_in_r2scan": {"lattice_angstrom": [[6.212, 5.38, 0.0], [-7.765, 2.69, 0.0], [-2.062, -2.6, 35.206]], "species": ["Ru", "Ru", "Ru", "Zr", "Zr", "Zr", "Ru", "Ru", "Ru", "Al", "Zr", "Al", "Al", "Al", "Al", "Al", "Al", "N", "N", "N", "N", "N", "N", "N", "Al", "Al", "Al", "Al", "Al", "Al", "Al", "N", "N", "N", "N", "N", "N", "N", "Al", "Al", "Al", "Al", "Al", "Al", "Al", "N", "N", "N", "N", "N", "N", "N", "Al", "Al", "Al", "Al", "Al", "Al", "Al", "N", "N", "N", "N", "N", "N", "N", "Al", "Al", "Al", "Al", "Al", "Al", "Al", "N", "N", "N", "N", "N", "N", "N", "Al", "Al", "Al", "Al", "Al", "Al", "Al", "N", "N", "N", "N", "N", "N", "N", "Al", "Al", "Al", "Al", "Al", "Al", "Al", "N", "N", "N", "N", "N", "N", "N", "Al", "Al", "Al", "Al", "Al", "Al", "Al", "N", "N", "N", "N", "N", "N", "N", "Al", "Al", "Al", "Al", "Al", "Al", "Al", "N", "N", "N", "N", "N", "N", "N", "Zr", "Ru", "Zr", "Zr", "Zr", "Ru", "Ru", "Ru", "Zr", "Zr", "Zr", "Ru", "Ru", "Ru", "Zr", "Zr", "Zr", "Ru", "Ru", "Ru", "Zr", "Zr", "Zr", "Ru", "Ru", "Ru", "Zr", "Zr", "Zr"], "cartesian_positions_angstrom": [[1.551, 6.299, -14.514], [-0.008, 1.835, -14.396], [-3.132, 5.409, -14.282], [-1.058, 7.152, -13.301], [-2.628, 2.754, -13.311], [2.112, 3.614, -13.307], [4.065, 5.507, -12.636], [-0.438, 4.558, -12.655], [-5.229, 3.522, -12.633], [1.556, 6.295, -12.11], [-3.104, 5.381, -10.851], [6.182, 5.405, -10.316], [-1.527, 2.693, -10.34], [1.568, 2.639, -10.327], [-4.695, 2.773, -10.248], [3.186, 5.376, -10.25], [-0.055, 5.32, -10.258], [1.548, 6.28, -9.747], [-1.563, 6.295, -9.672], [3.095, 3.58, -9.673], [-3.085, 3.583, -9.679], [0.028, 3.534, -9.654], [-1.525, 0.939, -9.613], [-6.266, 3.585, -9.608], [1.552, 6.277, -7.798], [3.114, 3.569, -7.776], [-1.574, 6.279, -7.774], [-3.091, 3.602, -7.778], [0.011, 3.567, -7.76], [-1.543, 0.912, -7.737], [-6.231, 3.585, -7.733], [3.1, 5.377, -7.194], [-0.001, 5.38, -7.203], [-4.652, 2.688, -7.194], [-3.107, 5.378, -7.16], [1.563, 2.689, -7.153], [-1.552, 2.703, -7.154], [6.203, 5.37, -7.145], [-4.655, 2.687, -5.283], [-3.106, 5.379, -5.268], [-1.554, 2.695, -5.264], [0.001, 5.38, -5.288], [-0.002, -0.006, -5.259], [1.557, 2.691, -5.264], [3.103, 5.378, -5.283], [-6.209, 3.584, -4.679], [3.108, 3.591, -4.676], [-3.11, 3.586, -4.676], [-1.55, 6.27, -4.676], [-1.557, 0.897, -4.679], [0.002, 3.59, -4.679], [1.552, 6.275, -4.687], [-6.212, 3.586, -2.781], [3.106, 3.586, -2.781], [-3.106, 3.586, -2.781], [-1.553, 6.276, -2.781], [-1.553, 0.897, -2.781], [0.0, 3.586, -2.781], [1.553, 6.276, -2.781], [-4.659, 2.69, -2.193], [-3.106, 5.38, -2.193], [-1.553, 2.69, -2.193], [0.0, 5.38, -2.193], [0.0, 0.0, -2.193], [1.553, 2.69, -2.193], [3.106, 5.38, -2.193], [-4.659, 2.69, -0.294], [-3.106, 5.38, -0.294], [-1.553, 2.69, -0.294], [0.0, 5.38, -0.294], [0.0, 0.0, -0.294], [1.553, 2.69, -0.294], [3.106, 5.38, -0.294], [-6.212, 3.586, 0.294], [3.106, 3.586, 0.294], [-3.106, 3.586, 0.294], [-1.553, 6.276, 0.294], [-1.553, 0.897, 0.294], [0.0, 3.586, 0.294], [1.553, 6.276, 0.294], [-6.212, 3.586, 2.193], [3.106, 3.586, 2.193], [-3.106, 3.586, 2.193], [-1.553, 6.276, 2.193], [-1.553, 0.897, 2.193], [0.0, 3.586, 2.193], [1.553, 6.276, 2.193], [-4.659, 2.69, 2.781], [-3.106, 5.38, 2.781], [-1.553, 2.69, 2.781], [0.0, 5.38, 2.781], [0.0, 0.0, 2.781], [1.553, 2.69, 2.781], [3.106, 5.38, 2.781], [-4.659, 2.69, 4.688], [-3.102, 5.382, 4.678], [-1.554, 2.684, 4.677], [-0.005, 5.376, 4.678], [-0.007, 0.004, 4.677], [1.552, 2.692, 4.675], [3.105, 5.373, 4.678], [-6.223, 3.594, 5.263], [3.106, 3.579, 5.281], [-3.096, 3.592, 5.267], [-1.552, 6.284, 5.276], [-1.561, 0.894, 5.284], [-0.004, 3.58, 5.276], [1.551, 6.265, 5.26], [1.549, 6.251, 7.151], [-6.233, 3.602, 7.155], [-3.085, 3.598, 7.162], [-1.546, 6.297, 7.176], [-0.012, 3.571, 7.173], [3.112, 3.577, 7.184], [-1.569, 0.888, 7.191], [-4.663, 2.692, 7.647], [-0.009, 5.363, 7.75], [-3.083, 5.39, 7.779], [3.09, 5.358, 7.778], [-0.005, 0.02, 7.785], [1.55, 2.698, 7.789], [-1.56, 2.676, 7.793], [-4.665, 2.685, 9.483], [-0.016, 5.33, 9.64], [-2.99, 5.438, 9.681], [3.06, 5.333, 9.691], [1.517, 2.716, 9.692], [-0.016, 0.059, 9.71], [-1.579, 2.646, 9.715], [1.513, 6.317, 10.167], [-3.17, 3.604, 10.191], [-6.146, 3.58, 10.248], [-0.043, 3.566, 10.326], [-1.629, 0.836, 10.324], [-1.455, 6.352, 10.31], [3.165, 3.53, 10.353], [-4.618, 4.398, 11.84], [-3.324, 2.041, 11.827], [0.218, 7.06, 11.958], [4.337, 4.751, 12.478], [-0.375, 3.607, 12.582], [1.467, 5.356, 13.63], [0.093, 0.948, 13.641], [-3.007, 4.756, 13.724], [-2.706, 1.941, 14.352], [2.122, 2.836, 14.523], [-1.039, 6.341, 14.578], [4.158, 4.646, 15.358], [-0.497, 3.652, 15.388], [-5.163, 2.809, 15.41], [-3.109, 4.575, 16.36], [-0.026, 1.018, 16.253], [1.594, 5.506, 16.315], [-2.584, 1.905, 17.21], [-1.034, 6.381, 17.236], [2.098, 2.813, 17.222], [4.152, 4.605, 18.178], [-0.503, 3.691, 18.098], [-5.189, 2.801, 18.154], [-3.101, 4.57, 19.065], [0.03, 1.014, 19.049], [1.534, 5.501, 19.053], [-2.587, 1.897, 19.981], [-1.052, 6.398, 20.002], [2.094, 2.808, 19.997]]}}, {"contact_face": "(110)", "contact_strains_percent": [4.2, -6.6], "area_angstrom2": 58.5, "formula": "Al63N63Ru22Zr24", "electron_barrier_eV": 2.26, "hole_barrier_eV": 3.35, "interface_energy_J_per_m2": 2.29, "rough_electron_barrier_at_the_opposite_face_eV": 2.7, "k_mesh": [6, 4, 1], "largest_force_eV_per_angstrom": 0.049, "relaxation_settled": true, "thickest_mixed_layer_angstrom": 0.0, "contact_atoms": 46, "contact_atoms_over_3.6_angstrom_from_the_semiconductors": 32, "structure_from_the_learned_potential": {"lattice_angstrom": [[4.659, 2.69, 0.0], [-7.765, 8.069, 0.0], [2.739, 0.233, 37.007]], "species": ["Ru", "Ru", "Zr", "Zr", "Ru", "Ru", "Zr", "Zr", "Ru", "Zr", "Ru", "Ru", "Ru", "Zr", "Zr", "Zr", "Al", "Al", "Al", "Al", "Al", "Al", "Al", "N", "N", "N", "N", "N", "N", "N", "Al", "Al", "Al", "Al", "Al", "Al", "Al", "N", "N", "N", "N", "N", "N", "N", "Al", "Al", "Al", "Al", "Al", "Al", "Al", "N", "N", "N", "N", "N", "N", "N", "Al", "Al", "Al", "Al", "Al", "Al", "Al", "N", "N", "N", "N", "N", "N", "N", "Al", "Al", "Al", "Al", "Al", "Al", "Al", "N", "N", "N", "N", "N", "N", "N", "Al", "Al", "Al", "Al", "Al", "Al", "Al", "N", "N", "N", "N", "N", "N", "N", "Al", "Al", "Al", "Al", "Al", "Al", "Al", "N", "N", "N", "N", "N", "N", "N", "Al", "Al", "Al", "Al", "Al", "Al", "Al", "N", "N", "N", "N", "N", "N", "N", "Al", "Al", "Al", "Al", "Al", "Al", "Al", "N", "N", "N", "N", "N", "N", "N", "Zr", "Zr", "Zr", "Zr", "Ru", "Ru", "Zr", "Ru", "Ru", "Ru", "Zr", "Zr", "Ru", "Zr", "Ru", "Ru", "Ru", "Ru", "Zr", "Zr", "Zr", "Zr", "Ru", "Ru", "Ru", "Ru", "Zr", "Zr", "Zr", "Zr"], "cartesian_positions_angstrom": [[-0.727, 4.78, -15.221], [2.355, 3.37, -15.211], [0.048, 2.03, -15.194], [-3.071, 3.425, -15.186], [-6.945, 7.432, -15.203], [-3.818, 6.14, -15.199], [-1.495, 7.49, -15.182], [-4.624, 8.789, -15.172], [-1.569, 2.741, -13.053], [-2.163, 5.472, -12.829], [0.165, 6.783, -12.849], [-3.039, 8.152, -12.82], [1.521, 1.36, -12.815], [3.788, 2.805, -12.778], [0.748, 4.042, -12.784], [-5.322, 6.736, -12.768], [-1.546, 2.706, -10.457], [-1.693, 7.995, -10.362], [1.636, 2.608, -10.311], [-0.028, 5.474, -10.309], [-4.596, 8.17, -10.287], [-3.29, 5.309, -10.187], [-7.585, 8.056, -10.038], [0.061, 3.61, -9.82], [3.204, 3.572, -9.755], [-4.799, 6.311, -9.738], [-1.667, 6.222, -9.708], [-3.1, 3.544, -9.632], [-3.09, 8.961, -9.544], [-6.106, 8.992, -9.518], [0.016, 3.596, -7.838], [3.126, 3.602, -7.787], [-4.711, 6.287, -7.767], [-1.585, 6.261, -7.767], [-3.102, 3.566, -7.747], [-3.105, 8.948, -7.663], [1.592, 0.918, -7.646], [-1.522, 2.695, -7.209], [-0.019, 5.37, -7.209], [-3.146, 5.378, -7.206], [1.566, 2.733, -7.185], [0.006, 0.01, -7.166], [-1.553, 8.042, -7.157], [-4.651, 8.048, -7.118], [-4.656, 8.057, -5.229], [-3.115, 5.376, -5.28], [-1.546, 8.056, -5.252], [-1.541, 2.695, -5.284], [-0.006, 5.372, -5.286], [-0.004, 0.008, -5.252], [1.554, 2.715, -5.267], [1.554, 0.909, -4.692], [-4.66, 6.266, -4.672], [-3.1, 8.968, -4.684], [-3.107, 3.58, -4.708], [-1.559, 6.264, -4.691], [3.108, 3.596, -4.684], [-0.001, 3.59, -4.686], [1.553, 0.897, -2.781], [-4.659, 6.276, -2.781], [-3.106, 8.966, -2.781], [-3.106, 3.586, -2.781], [-1.553, 6.276, -2.781], [3.106, 3.586, -2.781], [0.0, 3.586, -2.781], [-4.659, 8.069, -2.193], [-3.106, 5.38, -2.193], [-1.553, 8.069, -2.193], [-1.553, 2.69, -2.193], [0.0, 5.38, -2.193], [0.0, 0.0, -2.193], [1.553, 2.69, -2.193], [-4.659, 8.069, -0.294], [-3.106, 5.38, -0.294], [-1.553, 8.069, -0.294], [-1.553, 2.69, -0.294], [0.0, 5.38, -0.294], [0.0, 0.0, -0.294], [1.553, 2.69, -0.294], [1.553, 0.897, 0.294], [-4.659, 6.276, 0.294], [-3.106, 8.966, 0.294], [-3.106, 3.586, 0.294], [-1.553, 6.276, 0.294], [3.106, 3.586, 0.294], [0.0, 3.586, 0.294], [1.553, 0.897, 2.193], [-4.659, 6.276, 2.193], [-3.106, 8.966, 2.193], [-3.106, 3.586, 2.193], [-1.553, 6.276, 2.193], [3.106, 3.586, 2.193], [0.0, 3.586, 2.193], [-4.659, 8.069, 2.781], [-3.106, 5.38, 2.781], [-1.553, 8.069, 2.781], [-1.553, 2.69, 2.781], [0.0, 5.38, 2.781], [0.0, 0.0, 2.781], [1.553, 2.69, 2.781], [-4.657, 8.073, 4.664], [-3.106, 5.378, 4.671], [-1.555, 8.072, 4.668], [-1.551, 2.687, 4.674], [0.003, 5.375, 4.669], [0.002, 0.001, 4.674], [1.554, 2.69, 4.679], [1.559, 0.891, 5.289], [-4.663, 6.284, 5.276], [-3.11, 8.967, 5.292], [-3.106, 3.583, 5.278], [-1.551, 6.279, 5.267], [3.11, 3.583, 5.29], [-0.001, 3.583, 5.288], [-1.544, 6.275, 7.139], [-4.665, 6.294, 7.15], [-3.112, 3.574, 7.161], [-6.193, 8.96, 7.171], [3.111, 3.583, 7.177], [-3.109, 8.972, 7.174], [-0.014, 3.583, 7.179], [-3.116, 5.393, 7.73], [1.55, 2.678, 7.77], [-1.554, 8.074, 7.768], [-0.007, 5.383, 7.782], [-1.568, 2.677, 7.795], [-7.74, 8.072, 7.799], [-4.642, 8.066, 7.852], [-3.108, 5.41, 9.571], [-1.558, 8.018, 9.62], [1.524, 2.693, 9.634], [0.064, 0.041, 9.672], [-0.018, 5.397, 9.683], [-1.594, 2.661, 9.688], [-4.59, 8.044, 9.754], [-0.024, 3.576, 10.224], [-1.594, 6.269, 10.243], [-3.114, 3.637, 10.265], [3.094, 3.52, 10.272], [-6.136, 8.987, 10.376], [-4.682, 6.224, 10.392], [-3.06, 9.009, 10.404], [3.17, 2.174, 12.085], [-6.183, 6.532, 12.154], [-3.518, 4.593, 12.218], [-0.133, 3.68, 12.365], [-1.177, 6.213, 12.376], [0.758, 0.987, 12.444], [-2.708, 7.012, 14.434], [-5.003, 5.629, 14.559], [-3.349, 9.736, 14.571], [-1.901, 4.286, 14.614], [-1.134, 1.622, 14.611], [-5.703, 8.437, 14.612], [1.236, 2.987, 14.678], [0.437, 5.634, 14.737], [0.453, 0.957, 17.026], [-4.194, 7.678, 16.969], [2.009, 4.99, 17.058], [-1.094, 6.339, 17.004], [2.794, 2.306, 17.036], [-1.871, 9.01, 16.945], [-0.329, 3.627, 17.062], [-3.415, 5.024, 16.996], [-3.434, 9.675, 19.384], [-4.971, 5.674, 19.381], [1.231, 2.963, 19.421], [-1.867, 4.342, 19.409], [-5.763, 8.324, 19.4], [-2.639, 7.024, 19.394], [-1.1, 1.619, 19.438], [0.468, 5.688, 19.424]]}, "structure_relaxed_in_r2scan": {"lattice_angstrom": [[4.659, 2.69, 0.0], [-7.765, 8.069, 0.0], [2.741, 0.202, 36.874]], "species": ["Ru", "Ru", "Zr", "Zr", "Ru", "Ru", "Zr", "Zr", "Ru", "Zr", "Ru", "Ru", "Ru", "Zr", "Zr", "Zr", "Al", "Al", "Al", "Al", "Al", "Al", "Al", "N", "N", "N", "N", "N", "N", "N", "Al", "Al", "Al", "Al", "Al", "Al", "Al", "N", "N", "N", "N", "N", "N", "N", "Al", "Al", "Al", "Al", "Al", "Al", "Al", "N", "N", "N", "N", "N", "N", "N", "Al", "Al", "Al", "Al", "Al", "Al", "Al", "N", "N", "N", "N", "N", "N", "N", "Al", "Al", "Al", "Al", "Al", "Al", "Al", "N", "N", "N", "N", "N", "N", "N", "Al", "Al", "Al", "Al", "Al", "Al", "Al", "N", "N", "N", "N", "N", "N", "N", "Al", "Al", "Al", "Al", "Al", "Al", "Al", "N", "N", "N", "N", "N", "N", "N", "Al", "Al", "Al", "Al", "Al", "Al", "Al", "N", "N", "N", "N", "N", "N", "N", "Al", "Al", "Al", "Al", "Al", "Al", "Al", "N", "N", "N", "N", "N", "N", "N", "Zr", "Zr", "Zr", "Zr", "Ru", "Ru", "Zr", "Ru", "Ru", "Ru", "Zr", "Zr", "Ru", "Zr", "Ru", "Ru", "Ru", "Ru", "Zr", "Zr", "Zr", "Zr", "Ru", "Ru", "Ru", "Ru", "Zr", "Zr", "Zr", "Zr"], "cartesian_positions_angstrom": [[-0.712, 4.839, -15.221], [2.36, 3.444, -15.221], [0.056, 2.092, -15.192], [-3.062, 3.488, -15.187], [-6.94, 7.503, -15.176], [-3.796, 6.192, -15.179], [-1.47, 7.553, -15.174], [-4.613, 8.847, -15.16], [-1.562, 2.805, -13.048], [-2.129, 5.554, -12.84], [0.227, 6.832, -12.856], [-3.026, 8.222, -12.832], [1.521, 1.42, -12.844], [3.771, 2.859, -12.785], [0.76, 4.096, -12.802], [-5.29, 6.793, -12.772], [-1.545, 2.716, -10.463], [-1.697, 8.006, -10.367], [1.633, 2.612, -10.322], [-0.025, 5.47, -10.318], [-4.593, 8.155, -10.262], [-3.295, 5.311, -10.239], [-7.585, 8.049, -10.08], [0.063, 3.61, -9.802], [3.203, 3.577, -9.75], [-4.793, 6.3, -9.712], [-1.665, 6.224, -9.717], [-3.104, 3.553, -9.629], [-3.091, 8.967, -9.534], [-6.113, 8.988, -9.524], [0.018, 3.593, -7.851], [3.13, 3.597, -7.807], [-4.709, 6.278, -7.775], [-1.587, 6.256, -7.79], [-3.104, 3.568, -7.765], [-3.105, 8.948, -7.676], [1.588, 0.914, -7.669], [-1.524, 2.693, -7.204], [-0.02, 5.369, -7.203], [-3.142, 5.375, -7.193], [1.569, 2.729, -7.18], [0.006, 0.009, -7.152], [-1.555, 8.036, -7.15], [-4.654, 8.045, -7.114], [-4.657, 8.056, -5.237], [-3.116, 5.374, -5.285], [-1.548, 8.053, -5.259], [-1.542, 2.692, -5.293], [-0.008, 5.371, -5.293], [-0.004, 0.007, -5.257], [1.555, 2.712, -5.276], [1.554, 0.908, -4.682], [-4.66, 6.265, -4.666], [-3.1, 8.966, -4.675], [-3.108, 3.578, -4.699], [-1.559, 6.262, -4.681], [3.107, 3.595, -4.676], [-0.0, 3.588, -4.681], [1.553, 0.897, -2.781], [-4.659, 6.276, -2.781], [-3.106, 8.966, -2.781], [-3.106, 3.586, -2.781], [-1.553, 6.276, -2.781], [3.106, 3.586, -2.781], [0.0, 3.586, -2.781], [-4.659, 8.069, -2.193], [-3.106, 5.38, -2.193], [-1.553, 8.069, -2.193], [-1.553, 2.69, -2.193], [0.0, 5.38, -2.193], [0.0, 0.0, -2.193], [1.553, 2.69, -2.193], [-4.659, 8.069, -0.294], [-3.106, 5.38, -0.294], [-1.553, 8.069, -0.294], [-1.553, 2.69, -0.294], [0.0, 5.38, -0.294], [0.0, 0.0, -0.294], [1.553, 2.69, -0.294], [1.553, 0.897, 0.294], [-4.659, 6.276, 0.294], [-3.106, 8.966, 0.294], [-3.106, 3.586, 0.294], [-1.553, 6.276, 0.294], [3.106, 3.586, 0.294], [0.0, 3.586, 0.294], [1.553, 0.897, 2.193], [-4.659, 6.276, 2.193], [-3.106, 8.966, 2.193], [-3.106, 3.586, 2.193], [-1.553, 6.276, 2.193], [3.106, 3.586, 2.193], [0.0, 3.586, 2.193], [-4.659, 8.069, 2.781], [-3.106, 5.38, 2.781], [-1.553, 8.069, 2.781], [-1.553, 2.69, 2.781], [0.0, 5.38, 2.781], [0.0, 0.0, 2.781], [1.553, 2.69, 2.781], [-4.66, 8.072, 4.671], [-3.108, 5.377, 4.679], [-1.557, 8.071, 4.675], [-1.553, 2.685, 4.681], [0.0, 5.374, 4.678], [-0.001, 0.001, 4.683], [1.552, 2.689, 4.689], [1.558, 0.89, 5.277], [-4.665, 6.283, 5.262], [-3.111, 8.965, 5.274], [-3.107, 3.582, 5.267], [-1.553, 6.278, 5.258], [3.108, 3.583, 5.281], [-0.005, 3.582, 5.277], [-1.547, 6.274, 7.148], [-4.668, 6.291, 7.151], [-3.111, 3.57, 7.166], [-6.198, 8.959, 7.178], [3.106, 3.582, 7.189], [-3.11, 8.971, 7.171], [-0.017, 3.578, 7.185], [-3.12, 5.387, 7.702], [1.544, 2.678, 7.746], [-1.556, 8.074, 7.742], [-0.008, 5.379, 7.753], [-1.569, 2.678, 7.782], [-7.746, 8.066, 7.77], [-4.642, 8.065, 7.811], [-3.118, 5.408, 9.562], [-1.563, 8.019, 9.62], [1.528, 2.681, 9.637], [0.059, 0.036, 9.669], [-0.026, 5.399, 9.671], [-1.599, 2.652, 9.709], [-4.596, 8.045, 9.736], [-0.023, 3.582, 10.204], [-1.598, 6.265, 10.194], [-3.127, 3.638, 10.24], [3.095, 3.515, 10.234], [-6.143, 8.973, 10.303], [-4.686, 6.231, 10.336], [-3.06, 9.004, 10.365], [3.153, 2.137, 12.074], [-6.167, 6.56, 12.134], [-3.443, 4.601, 12.217], [-0.057, 3.722, 12.333], [-1.16, 6.241, 12.382], [0.781, 1.055, 12.476], [-2.691, 7.069, 14.389], [-4.958, 5.67, 14.562], [-3.321, 9.754, 14.571], [-1.871, 4.322, 14.624], [-1.131, 1.658, 14.526], [-5.651, 8.429, 14.602], [1.266, 3.011, 14.686], [0.48, 5.66, 14.722], [0.479, 0.978, 16.972], [-4.176, 7.711, 16.952], [2.011, 5.023, 17.013], [-1.082, 6.379, 16.965], [2.809, 2.347, 16.961], [-1.854, 9.043, 16.905], [-0.326, 3.647, 16.99], [-3.406, 5.064, 16.934], [-3.412, 9.711, 19.308], [-4.966, 5.707, 19.319], [1.234, 2.998, 19.326], [-1.857, 4.372, 19.323], [-5.748, 8.365, 19.306], [-2.636, 7.055, 19.303], [-1.093, 1.65, 19.33], [0.472, 5.72, 19.321]]}}], "notes_on_the_results": {"notes": ["the search could add or remove atoms at the chemical potentials given, as if from a reservoir, and the interface energy includes what that gained; had the two crystals been their only source, with pure elements left over, the same cells would give 2.67 J/m², or less if those elements reacted in turn"]}, "run_times": ["structure search with the learned potential PET-MAD, 3 runs (165 to 214 atoms): 722 to 1,085 s each on 16 vCPUs (Intel Xeon).", "r²SCAN relaxation in our DFT code, 3 runs (165 to 214 atoms): 135 to 374 s each on 16 vCPUs (AMD EPYC).", "r²SCAN single point in our DFT code (214 atoms): 1,248 s on 16 vCPUs (AMD EPYC).", "r²SCAN single point in our DFT code, 2 runs (165 to 172 atoms): 109 to 216 s each on 16 vCPUs (AMD EPYC)."]}